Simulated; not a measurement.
{"formula": "AgGa5Se8", "space_group": "P-42m", "property": "band gap", "method": {"name": "HSE06, without phonons or spin–orbit coupling, but for the values that name the coupling", "program": "dft", "known_error": "In our tests on 80 compounds of Cu or Ag, HSE06 missed the measured gap by 0.35 eV on average, and was usually too narrow."}, "structure": {"cell": {"a": 5.449, "c": 11.534}, "sites": [["Ag", "1a", 0, 0, 0], ["Ga", "1b", 0.5, 0.5, 0.5], ["Ga", "4m", 0, 0.5, 0.2555], ["Se", "4n", 0.232, 0.232, 0.3896], ["Se", "4n", 0.2718, 0.2718, 0.8649]], "relaxed_in": "r²SCAN+rVV10", "starting_structure": "a calculated one, made by putting other elements into a structure from the Materials Project or the Crystallography Open Database and relaxing it with the learned potential PET-OMat"}, "values": {"band_gap_eV": 1.48, "gap_type": "indirect", "valence_top_at": "A", "conduction_bottom_at": "Γ", "least_direct_gap_eV": 1.69, "least_direct_gap_at": "Γ", "band_gap_with_spin_orbit_eV": 1.48}, "ground_state": {"method": "r²SCAN+rVV10", "program": "dft", "energy_above_hull_meV_per_atom": 6, "band_gap_eV": 0.91, "magnetic_order": "none"}, "notes_on_the_results": {"notes": ["Spin–orbit coupling doesn't change the gap in r²SCAN on this structure, and so is taken not to change HSE06's."]}, "run_times": {"this_property": ["HSE06 single point with band energies (14 atoms, 75 k-points, bands at 3 k-points): 90 s on 16 vCPUs (AMD EPYC).", "r²SCAN single point, 2 runs (14 atoms): 14 s (32 k-points) and 31 s (128 k-points) on 4 vCPUs (AMD EPYC).", "r²SCAN single point with band energies (14 atoms, 64 k-points, bands at 63 k-points): 18 s on 16 vCPUs (AMD EPYC).", "r²SCAN single point with band energies (14 atoms, 64 k-points, bands at 17 k-points): 31 s on 4 vCPUs (AMD EPYC).", "r²SCAN+SOC single point with band energies (14 atoms, 75 k-points, with a search for the band edges over many further k-points): 3.7 min on 16 vCPUs (AMD EPYC).", "Together these used 93 vCPU-minutes.", "Of these, the runs added for a study of the band edges with spin–orbit coupling (methods run: r²SCAN, r²SCAN+SOC) used 69 vCPU-minutes.", "A calculation may also rest on runs that weren't added for it."]}}